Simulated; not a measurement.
{"formula": "Cs2LiCr(CN)6", "space_group": "Fm-3m", "property": "band gap", "method": {"name": "HSE06, without phonons or spin–orbit coupling", "program": "dft", "known_error": "In our tests on 44 magnetic insulators of 3d metals, HSE06 missed the measured gap, mostly an edge of absorption, by 0.7 eV on average, and was usually too wide."}, "notes": ["Whether the gap is direct is judged in the zone of the magnetic cell, which is twice as large as the crystal's primitive cell and folds its bands.", "HSE06 can open a false gap in a magnetic chalcogenide, pnictide or intermetallic compound of V, Cr, Fe, Co or Ni that is really a metal, or make a real gap far too wide: in one of our tests three times the measured one.", "Excitations within a partly filled d shell can absorb light far below this gap.", "The remaining notes are on the crystal's structure and ground state.", "r²SCAN can choose the wrong magnetic order, or give one to a crystal that really has none."], "structure": {"cell": {"a": 10.765}, "sites": [["Cs", "8c", 0.25, 0.25, 0.25], ["Li", "4a", 0, 0, 0], ["Cr", "4b", 0.5, 0.5, 0.5], ["C", "24e", 0.3106, 0, 0], ["N", "24e", 0.2026, 0, 0]], "relaxed_in": "r²SCAN", "starting_structure": "a calculated one from the Materials Project"}, "values": {"band_gap_eV": 4.54, "gap_type": "indirect", "least_direct_gap_eV": 4.66}, "ground_state": {"method": "r²SCAN", "program": "dft", "energy_above_hull_meV_per_atom": 163, "band_gap_eV": 2.77, "magnetic_order": "antiferromagnetic"}, "run_times": {"this_property": ["HSE06 single point with band energies (32 atoms, 18 k-points, bands at 4 k-points, spin-polarised): 57 s on 16 vCPUs (AMD EPYC)."]}}